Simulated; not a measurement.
{"formula": "K4AtBr3", "space_group": "Cmmm", "property": "band gap", "method": {"name": "HSE06, without phonons or spin–orbit coupling, but for the values that name the coupling", "program": "dft", "known_error": "We have no test against measurement on compounds of At, and in our tests on ten ionic halides to which it gave 4 to 6 eV, HSE06 was 1.1 to 2.6 eV narrower than the measured band gap."}, "notes": ["The change that spin–orbit coupling makes to the gap is from HSE06 made self-consistent with it.", "The remaining notes are on the crystal's structure and ground state.", "Nearly all the compounds of At from which the hull is built are copies of like elements' compounds, so a missing competing phase is likelier than usual.", "Spin–orbit coupling, left out unless a result names it, is strong in At. In our r²SCAN tests it raised four astatides' formation energies by 0.2 eV per At atom, lowered KAtF₄'s by as much, and narrowed the astatides' gaps by up to 0.9 eV."], "values": {"band_gap_eV": 4.44, "gap_type": "direct", "valence_top_at": "Γ", "conduction_bottom_at": "Γ", "least_direct_gap_eV": 4.44, "band_gap_with_spin_orbit_eV": 3.75, "least_direct_gap_with_spin_orbit_eV": 3.75}, "structure": {"cell": {"a": 9.496, "b": 13.424, "c": 4.743}, "sites": [["K", "4g", 0.2333, 0, 0], ["K", "4j", 0, 0.242, 0.5], ["At", "2c", 0.5, 0, 0.5], ["Br", "2d", 0, 0, 0.5], ["Br", "4e", 0.25, 0.25, 0]], "relaxed_in": "r²SCAN+rVV10", "starting_structure": "a guess, made by putting other elements into another crystal's structure, with its cell estimated from like compounds, by learned potentials and a fit to DFT's volumes"}, "ground_state": {"method": "r²SCAN+rVV10", "program": "dft", "energy_above_hull_meV_per_atom": 16, "band_gap_eV": 3.97, "band_gap_with_spin_orbit_eV": 3.33, "magnetic_order": "none"}, "run_times": {"this_property": ["HSE06 single point with band energies (8 atoms, 16 k-points, bands at 1 k-point): 15 s on 16 vCPUs (Intel Xeon).", "HSE06 single point (8 atoms, 12 k-points): 8 s on 16 vCPUs (AMD EPYC).", "HSE06+SOC single point (8 atoms, 12 k-points): 64 s on 16 vCPUs (Intel Xeon).", "Together these used 23 vCPU-minutes."]}}